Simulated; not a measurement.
{"formula": "VCo9Al2", "space_group": "P4/mmm", "property": "plasma frequency and Fermi velocity", "method": {"name": "r²SCAN", "program": "The DFT code and BoltzTraP2 26.3.1", "known_error": "In our tests on 28 metals, its plasma frequencies missed the measured ones by 13% in the median and were mostly too high, most of all in the magnets Fe and FeSn, at 1.7 and 2.6 times the measured."}, "notes": ["BoltzTraP2 interpolated the bands from 355 irreducible k-points. The sums over the Fermi surface are at 300 K, without spin–orbit coupling. The plasma frequency is Drude's, unscreened. All electrons are taken to have one mean free path λ, which isn't calculated. Correlations that make electrons heavier are left out.", "These are the figures of the magnetic order that is given, and can change much with that order.", "The remaining notes are on the crystal's structure and ground state.", "r²SCAN puts the magnetic metals Cr, Fe and Co too low in energy beside many of their compounds, so one that has been made can seem unstable, most of all where that element is among its competing phases.", "r²SCAN can give a metal moments that are too large, or that the real one lacks, and can choose the wrong order."], "values": {"plasma_frequency_eV": 3.3, "rms_fermi_velocity_1e5_m_per_s": 2.62, "resistivity_times_mean_free_path_1e-16_ohm_m2": 14.4, "lowest_plasma_frequency_eV": 2.26, "highest_plasma_frequency_eV": 3.71, "resistivity_times_mean_free_path_along_best_axis_1e-16_ohm_m2": 11.6, "resistivity_times_mean_free_path_along_worst_axis_1e-16_ohm_m2": 27.7, "spin_polarisation_of_current_percent": 9}, "structure": {"cell": {"a": 3.567, "c": 10.697}, "sites": [["V", "1a", 0, 0, 0], ["Co", "1c", 0.5, 0.5, 0], ["Co", "2e", 0, 0.5, 0.5], ["Co", "2h", 0.5, 0.5, 0.3307], ["Co", "4i", 0, 0.5, 0.1631], ["Al", "2g", 0, 0, 0.332]], "relaxed_in": "r²SCAN", "starting_structure": "a guess, made by putting other elements into another crystal's structure, and relaxing or resizing it with learned potentials"}, "ground_state": {"method": "r²SCAN", "program": "dft", "energy_above_hull_meV_per_atom": 120, "magnetic_order": "ferrimagnetic"}, "notes_on_the_results": {"notes": ["The plasma frequency is 3.71 eV in the ab plane and 2.26 along c, with a root mean square of 3.30.", "The resistivity times λ is 11.6 × 10⁻¹⁶ Ω m² in the ab plane and 27.7 along c, with a harmonic mean of 14.4.", "The mean plasma frequency is 2.44 eV for the majority spin and 2.23 eV for the minority spin, which add in squares. In these sums the two spins have 0.21 and 0.48 states per eV and atom, with root-mean-square velocities of 3.51 and 2.12 × 10⁵ m/s. With one relaxation time, the current's spin polarisation is 9%, in favour of the majority spin."]}, "run_times": {"this_property": ["r²SCAN single point with band energies, 5 runs (12 atoms, 726 k-points, spin-polarised): from 21 s (bands at 60 k-points) to 39 s (bands at 320 k-points) on 16 vCPUs (AMD EPYC), summing to 2.5 min.", "BoltzTraP2, band interpolation and Boltzmann transport, 3 runs (12 atoms): from 6 s (21 bands, 60 irreducible k-points) to 11 s (22 bands, 156 irreducible k-points) on 4 vCPUs (AMD EPYC), summing to 27 s.", "Together these used 41 vCPU-minutes."]}}